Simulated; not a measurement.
{"step": "CCHCHCCHC* → CCHCHC* + CHC*", "covered_by": "N*, 4 in the cell, or 4.0 a nm²", "face": "Rh(111)", "about": "Part of a network of reactions for the thermal atomic layer deposition of Rh on itself. The slab was cut from the crystal at rev-vdW-DF2's lattice (a = 3.811 Å), and is 6.6 Å thick, with its lowest 50% of atoms held. In rev-vdW-DF2's tests of this slab with Cl, CO and an adatom, a finer k-mesh than the energies' moved an energy of adsorption by up to 0.01 eV (0.6%), a wider cell (where the site was the same) by 0.04 eV (2.1%), and more held layers by 0.06 eV (3.0%), where the percentages are of those energies' mean size. The clean slab has no moment in rev-vdW-DF2, but r²SCAN+rVV10 has a magnetic state that is 3 meV an atom lower, which isn't used.", "method": "Plane-wave PAW DFT in our DFT code. rev-vdW-DF2 made the structures and vibrations, from starts that learned potentials proposed, and r²SCAN+rVV10, optB88-vdW and RPBE are single points on those structures. optB88-vdW is close kin to rev-vdW-DF2, so their agreement shows little. RPBE has no dispersion, so it binds large fragments too weakly, to the slab and to each other. A star marks what is adsorbed. Energies are electronic, with no zero-point energy unless they say so. PET-MAD ran with D3 dispersion. The slab is Rh64, with its lowest 32 atoms held, in a cell of 1.01 nm² by 25 Å, with a dipole correction. Its k-mesh is 2×2 shifted for structures and 3×3 shifted for energies, which are extrapolated from a Gaussian smearing of 0.2 eV. Each energy had a search for lower electronic states. rev-vdW-DF2's also tested for a magnet, and the other methods have spin only where it found one. In a bond or a structure the slab's atoms are marked (s) and the layer's (l), and z is from the slab's highest atom under the layer alone. Atoms count as bonded within 1.22 times the sum of their covalent radii plus 0.1 Å, and hollows of different stacking aren't told apart. Wavenumbers are with the slab held still, so by the reduced mass the stretch of a bond to one of its atoms is too low, by up to about half where that atom is much the lighter. The layer is held still too, so the stretch of a heavy atom's bond to one of its light atoms can be several times too low. The layer's copies are spectators, and whatever the equation names is added to them. Every structure has that same count, which stay whole on the slab but are arranged anew, and its energy is taken against the layer alone, as its own search arranged it, which needn't be the lowest way. What is added can squeeze the spectators into the rest of a small cell, which can cost more than on a wide face at this coverage. Only a metal atom that is added, bare or in a complex, may bond to spectators, and not if one of its ligands is their like. Any other bond to one counts as another species, and so as another step. Whether such a layer would form, or last at a process's temperature, isn't tested here. Each reactant and product is at its lowest found, in a cell of its own with the whole layer.", "the_layer_alone_in_rev-vdW-DF2": {"copies_by_their_bonds": {"N to 3 Rh": 4}}, "search": "The learned potential PET-MAD began 18 scans and 40 guesses with the bonds half made, tried tops in 64 further arrangements of the spectators, and refined the lowest. DFT tried 3 of its lowest paths, and a lower one may exist. Moves between sites, of the spectators too, are taken to be faster than the step.", "known_errors": ["Against 15 barriers of small molecules on Ru, Rh, Ir and NiAl, derived from measurements (three are those of functionals that match molecular beams, one of them RPBE), the mean absolute error was 0.41 eV (46% of the mean size) in rev-vdW-DF2, 0.50 (55%) in r²SCAN+rVV10, 0.35 (39%) in optB88-vdW and 0.16 (18%) in RPBE. On average rev-vdW-DF2 put the 7 from the gas 0.56 eV (77%) too low, the 5 splittings on the surface 0.29 eV (31%) too low and the 3 recombinations 0.28 eV (22%) too high. In rev-vdW-DF2, 29 differences between them of over 0.2 eV (0.87 on average) were 58% off, and 86% had the right sign. So rev-vdW-DF2 missed our pass mark (0.2 eV and 25%, with differences under 50% off and 85% right in sign). RPBE met it. Trends between faces are barely tested. No measured case had a halogen, a precursor or a large ligand, or was on Mo or a silicide.", "That check is of clean faces. Among spectators only two values were checked, water's binding among O on Ru and CO's barrier to burning among O on Rh (with 0.44 of a layer, against the measured 0.5), and the mean absolute error was 0.18 eV (20% of the mean size) in rev-vdW-DF2, 0.33 (37%) in r²SCAN+rVV10, 0.18 (21%) in optB88-vdW and 0.27 (30%) in RPBE. These are too few for a pass.", "A lower arrangement may exist. A fragment that is no step's reactant has seldom had such a start.", "Of 161 random states and tops on covered faces, a search twice as long from another seed found one lower by over 0.1 eV for 29 (18%), by 1.12 eV at most, and only a higher one for 25. It found one for 1 of the 2 that had none.", "In 14 random cases with no spin in the narrower cells, VASP's r²SCAN+rVV10 gave the saddles' heights over their two ends within 0.008 eV of this program's on average (1.0% of their mean size), and 0.04 eV at worst."], "outcome": "The top is a saddle that was converged on DFT's forces, with a negative curvature along its mode. DFT relaxations from its two sides gave the structures before and after it. Those could stop at 0.05 eV/Å, so either may be a shelf and no true minimum.", "top_above_the_reactants_eV": {"covered": {"rev-vdW-DF2": 1.58, "r²SCAN+rVV10": 1.72, "optB88-vdW": 1.53, "RPBE": 1.46, "range": "0.26 eV, 17% of their mean size (0.19 eV without RPBE)"}, "clean": {"rev-vdW-DF2": 1.46, "r²SCAN+rVV10": 1.47, "optB88-vdW": 1.51, "RPBE": 1.5}}, "top_above_the_products_eV": {"covered": {"rev-vdW-DF2": 1.11, "r²SCAN+rVV10": 1.23, "optB88-vdW": 1.11, "RPBE": 1.2, "range": "0.12 eV, 10% of their mean size (0.12 eV without RPBE)"}, "clean": {"rev-vdW-DF2": 1.18, "r²SCAN+rVV10": 1.28, "optB88-vdW": 1.18, "RPBE": 1.21}}, "reaction_energy_eV": {"covered": {"rev-vdW-DF2": 0.47, "r²SCAN+rVV10": 0.5, "optB88-vdW": 0.42, "RPBE": 0.26, "range": "0.24 eV, 58% of their mean size (0.08 eV without RPBE)", "signs": "agree"}, "clean": {"rev-vdW-DF2": 0.28, "r²SCAN+rVV10": 0.19, "optB88-vdW": 0.33, "RPBE": 0.28}}, "rise_of_the_top_from_the_clean_face_eV": {"rev-vdW-DF2": 1.0, "r²SCAN+rVV10": 1.18, "optB88-vdW": 0.86, "RPBE": 0.85, "range": "0.33 eV, 34% of their mean size (0.32 eV without RPBE)", "signs": "agree"}, "rates": {"about": "By transition-state theory, at kT/h over the highest in free energy of the top and the two sides, with no tunnelling, diffusion or count of equivalent paths. Where two fragments meet, a constant is per site, and is to be multiplied by both coverages. The adsorbate's atoms vibrate harmonically on a rigid slab, with imaginary modes and those under 50 cm⁻¹ raised to that, which understates the entropy of what is loosely bound. They leave out the layer's own vibrations and the entropy of its arrangements.", "°C": [200, 300, 400], "forward": {"rev-vdW-DF2_zero_point_change_to_the_top_eV": -0.1, "rev-vdW-DF2_prefactor_over_the_top_at_300_°C_per_s": "3.1e+13", "log10_rate_constant_per_s": {"rev-vdW-DF2": [-2.4, 0.5, 2.5], "r²SCAN+rVV10": [-3.9, -0.8, 1.4], "optB88-vdW": [-1.8, 0.9, 2.9], "RPBE": [-1.1, 1.6, 3.4], "range": [2.8, 2.4, 2.0], "range_without_RPBE": [2.1, 1.7, 1.5]}}, "backward": {"rev-vdW-DF2_zero_point_change_to_the_top_eV": -0.02, "rev-vdW-DF2_prefactor_over_the_top_at_300_°C_per_s": "4.9e+12", "log10_rate_constant_per_s": {"rev-vdW-DF2": [1.0, 3.1, 4.5], "r²SCAN+rVV10": [-0.2, 2.1, 3.7], "optB88-vdW": [1.0, 3.1, 4.5], "RPBE": [0.1, 2.3, 3.9], "range": [1.2, 1.0, 0.8], "range_without_RPBE": [1.2, 1.0, 0.8]}}}, "in_rev-vdW-DF2": {"apart": {"CCHCHCCHC*": "C to 3 Rh (×3); C to 1 Rh (×3)", "CHC*": "C to 3 Rh; C to 2 Rh", "CCHCHC*": "C to 3 Rh (×2)"}, "along_the_path": {"before": {"eV_against_the_top_on_the_structures_mesh": -1.55, "parting_C2–C4_Å": 1.43, "bonded": "C to 3 Rh (×2); C to 1 Rh (×2)"}, "top": {"eV_against_the_top_on_the_structures_mesh": 0.0, "parting_C2–C4_Å": 2.1, "bonded": "C to 3 Rh (×3); C to 1 Rh"}, "after": {"eV_against_the_top_on_the_structures_mesh": -0.63, "parting_C2–C4_Å": 3.2, "bonded": "C to 3 Rh (×3); C to 2 Rh"}}, "at_the_top": {"bonds_to_the_slab_Å": {"C1–Rh(s)": [2.0, 2.0, 2.16], "C2–Rh(s)": [2.1], "C4–Rh(s)": [2.0, 2.07, 2.08], "C9–Rh(s)": [1.98, 2.0, 2.01]}, "own_bonds_Å": {"C1–C2": 1.33, "C2–H3": 1.09, "C4–C5": 1.44, "C5–H6": 1.09, "C5–C7": 1.38, "C7–H8": 1.09, "C7–C9": 1.43}, "bader_charge_e": -0.73, "bader_charges_e": {"C1": -0.26, "C2": -0.18, "H3": 0.14, "C4": -0.29, "C5": 0.03, "H6": 0.06, "C7": 0.01, "H8": 0.07, "C9": -0.31}, "work_function_eV": {"the_layer_alone": 5.8, "with_it": 4.87}, "wavenumbers_cm-1": "347i 143 240 275 288 354 372 400 409 450 469 474 548 585 702 748 862 867 1069 1110 1132 1338 1370 1401 3066 3085 3164", "to_the_nearest_spectators_Å": ["C1–N(l) 3.20", "C9–N(l) 3.28", "C4–N(l) 3.30"], "structure_Å": "C1 0.00 0.00 1.35; C2 -0.95 0.60 2.06; H3 -1.09 1.21 2.95; C4 -2.83 -0.05 1.38; C5 -3.39 -0.44 2.65; H6 -3.32 0.19 3.55; C7 -4.12 -1.61 2.61; H8 -4.67 -2.01 3.47; C9 -4.19 -2.21 1.31; Rh(s) 1.25 0.78 -0.01; Rh(s) -0.10 -1.54 0.08; Rh(s) -1.51 0.84 0.06; Rh(s) -2.88 -1.47 -0.02; Rh(s) -4.18 0.85 0.09; Rh(s) -4.14 -3.82 0.18; Rh(s) -5.56 -1.58 -0.01; N(l) -0.14 -3.19 1.09; N(l) -4.07 -5.48 1.16; N(l) -5.66 1.62 1.09"}}, "run_times": ["a search for a fragment's layers with the learned potential PET-MAD (84 atoms): 974 s on 16 vCPUs (AMD EPYC).", "anneals by molecular dynamics, and relaxations with a learned potential, and not DFT (68 atoms): 95 s on one shared H100.", "relaxations with a learned potential, and not DFT (68 atoms): 1 s on one shared H100.", "rev-vdW-DF2 relaxation of a slab in our DFT code, 4 runs (68 atoms): 28 to 37 s each on 16 vCPUs (AMD EPYC).", "rev-vdW-DF2 single point on a slab in our DFT code, with a search for lower electronic states, 4 runs (68 to 77 atoms): 26 to 596 s each on 16 vCPUs (AMD EPYC).", "a search for a fragment's poses with the learned potential PET-MAD (73 atoms): 544 s on 16 vCPUs (AMD EPYC).", "a search for a step's saddles with the learned potential PET-MAD, 2 runs (73 to 77 atoms): 459 to 912 s each on 16 vCPUs (AMD EPYC, Intel Xeon).", "a search for a fragment's poses among spectators with the learned potential PET-MAD (77 atoms): 216 s on 16 vCPUs (AMD EPYC).", "rev-vdW-DF2 search for a saddle and its ends in our DFT code, with the learned potential PET-MAD choosing the steps (77 atoms): 988 s on 16 vCPUs (Intel Xeon).", "r²SCAN+rVV10 single point on a slab in our DFT code, with a search for lower electronic states, 2 runs (68 to 77 atoms): 151 to 249 s each on 16 vCPUs (AMD EPYC).", "optB88-vdW single point on a slab in our DFT code, with a search for lower electronic states, 2 runs (68 to 77 atoms): 60 to 67 s each on 16 vCPUs (AMD EPYC, Intel Xeon).", "RPBE single point on a slab in our DFT code, with a search for lower electronic states, 2 runs (68 to 77 atoms): 52 to 93 s each on 16 vCPUs (AMD EPYC, Intel Xeon).", "rev-vdW-DF2 force constants of an adsorbate by finite differences in our DFT code, 2 runs (77 atoms): 420 to 1,456 s each on 16 vCPUs (AMD EPYC, Intel Xeon)."]}